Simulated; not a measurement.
{"formula": "BaFe3(CO3)4", "space_group": "R3", "property": "magnetic ordering temperature, exchange couplings and magnons", "method": {"name": "r²SCAN+U (U = 2.5 eV on Fe) fit to collinear orders' energies, with a classical Monte Carlo", "program": "The DFT code and UppASD 6.0.2", "known_error": "On oxides and fluorides with a U it was mostly too low, and came within a quarter of the measured ordering temperature for 7 of 9 in our first test but only 1 of 11 in a second, where it gave 0.1 to 2 times the measured one, and it was far too high for a ferromagnetic iodide."}, "notes": ["These values belong to the calculated collinear order, which may well not be the real one, and another order would have others.", "The couplings are from the energies of collinear orders, with the relaxed crystal held. 57 runs were made, in cells of up to 80 atoms. The k-meshes have 12 to 27 points.", "The model leaves out anisotropy, which can hold a collinear order against a small gain.", "The Curie–Weiss temperature is much rougher than an ordering temperature, and can have the wrong sign where couplings compete.", "A coupling's neighbours are the number of such pairs that an atom of its first site has, on average.", "With the same couplings, quantum spins S would have mean-field and Curie–Weiss temperatures (S + 1)/S times as large as these classical ones.", "With a U the couplings and magnons may still be too strong. Classical spins order too low, which can hide that in the temperature.", "The remaining notes are on the crystal's structure and ground state.", "In our tests on oxides, the gap in r²SCAN with a U missed measured ones by 0.5 eV on average, and was about as often too wide as too narrow.", "r²SCAN+U can choose the wrong magnetic order, or give one to a crystal that really has none.", "With a U, an order of the d orbitals can distort a crystal far more than it really does."], "caution": "Some of these results are doubtful; see the notes after them.", "values": {"neel_temperature_K": null, "mean_field_temperature_K": null, "curie_weiss_temperature_K": -7.7, "model_keeps_the_order": false, "magnon_bandwidth_meV": null, "mean_spins_with_what_they_induce_μB": {"Fe": 4.0}, "chief_couplings": [{"pair": "Fe–Fe", "distance_Å": 3.43, "neighbours": 2, "spins": "parallel", "J_meV": 0.81}, {"pair": "Fe–Fe", "distance_Å": 4.52, "neighbours": 2, "spins": "67% opposed", "J_meV": -0.3}, {"pair": "Fe–Fe", "distance_Å": 4.81, "neighbours": 2, "spins": "67% opposed", "J_meV": -0.45}, {"pair": "Fe–Fe", "distance_Å": 5.06, "neighbours": 2, "spins": "67% opposed", "J_meV": -0.06}, {"pair": "Fe–Fe", "distance_Å": 6.26, "neighbours": 2, "spins": "67% opposed", "J_meV": -0.56}, {"pair": "Fe–Fe", "distance_Å": 6.26, "neighbours": 1.33, "spins": "opposed", "J_meV": -0.28}, {"pair": "Fe–Fe", "distance_Å": 6.26, "neighbours": 0.667, "spins": "parallel", "J_meV": -0.27}, {"pair": "Fe–Fe", "distance_Å": 6.26, "neighbours": 0.667, "spins": "parallel", "J_meV": -0.16}, {"pair": "Fe–Fe", "distance_Å": 6.26, "neighbours": 1.33, "spins": "opposed", "J_meV": -0.15}]}, "structure": {"cell": {"a": 9.743, "c": 8.266}, "sites": [["Ba", "3a", 0, 0, 0], ["Fe", "9b", 0.0087, 0.55, 0.0281], ["C", "3a", 0, 0, 0.5325], ["C", "9b", 0.1227, 0.3401, 0.8643], ["O", "9b", 0.0033, 0.1936, 0.2234], ["O", "9b", 0.0121, 0.5918, 0.5425], ["O", "9b", 0.1135, 0.4362, 0.4961], ["O", "9b", 0.1335, 0.1318, 0.5331]], "relaxed_in": "r²SCAN+U (U = 2.5 eV on Fe)", "starting_structure": "a calculated one from the Alexandria database"}, "ground_state": {"method": "r²SCAN+U", "program": "dft", "energy_above_hull_meV_per_atom": 46, "magnetic_order": "antiferromagnetic"}, "notes_on_the_results": {"notes": ["They are fitted to E = −Σ J e·e over pairs of unit vectors, so a positive J favours parallel spins. There are 33 couplings, out to 7.5 Å, which take in those of longer bonds. Of the couplings, 12 are too small to tell from none, and taken as none. The fit misses the energies by 0.01 meV per spin, where those energies span 2.5 meV per spin.", "All of one atom's couplings add up to: Fe +2.83 meV. In such a sum each counts as positive where it favours this order. In the model, parallel spins lie 2.4 meV per spin above this order, with the structure held.", "Cooled in UppASD, the model ends in a spiral or canted state, 0.42 meV per spin below this order. That gain is 22.7% of the cooled state's energy. In that state the Fe–Fe pairs at 4.81 Å that are parallel in this order have a mean cosine of −0.50, and the Fe–Fe pairs at 6.26 Å that are parallel in this order have a mean cosine of −0.81.", "In a classical Monte Carlo (UppASD) the cooled state orders at 8.9 K, against 14 K in mean field. Since that state isn't the collinear order that was calculated, neither of its temperatures is given as a value.", "The remaining notes are on the crystal's structure and ground state.", "The crystal's relaxation began in space group R32 with 20 atoms in the primitive cell, and didn't keep that symmetry."]}, "run_times": {"this_property": ["r²SCAN+U single point, 57 runs (spin-polarised): from 19 s (40 atoms, 24 k-points) to 4.6 min (80 atoms, 3×3×3 k-mesh) on 16 vCPUs (AMD EPYC), summing to 87 min.", "UppASD, classical Heisenberg Monte Carlo temperature scan with the model's ground state (6 spins and 42 couplings per cell, supercells of some thousands of spins): 51 s on 16 vCPUs (AMD EPYC).", "Together these used 23 vCPU-hours."]}}